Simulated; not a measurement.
{"formula": "Ba2ZnMoO6", "space_group": "Fm-3m", "property": "point defect", "of": {"defect": "Zn on Ba's site"}, "method": {"name": "HSE06 supercell at one k-point, with the atoms held where r²SCAN left them after a search in PBEsol, and corrected for its size", "program": "VASP 6.6.1, with our DFT code for the band gap and the permittivities, and pydefect 0.10.1 for the correction", "known_error": "This sort of defect wasn't checked systematically, but donors' levels deeper than 0.1 eV were 0.3 eV from measured ones on average, and anion vacancies' 0.5 eV."}, "notes": ["VASP then ran HSE06 on six of the defect's structures and on the perfect cell, with the atoms held. Those are the states that were stable in r²SCAN or might become so, and the hybrid hasn't tested any other charge. The valence-band top is the perfect cell's highest level, moved by r²SCAN's step from its k-point to the true top, and the gap of 3.6 eV is HSE06's by our DFT code.", "An electron that might trap itself beside it wasn't sought. This Zn has no valence electron left to give once the defect's charge is 0, so at +2 the further holes are on the host's atoms. Only the nearest neighbours are listed, so longer bonds may be left out.", "The remaining notes are on the crystal's structure and ground state.", "The gap in r²SCAN is typically 20 to 30% too narrow, by our tests."], "caution": "Some of these results are doubtful; see the notes after them.", "values": {"host_band_gap_eV": 3.62, "stable_charges": [2, 0, -1], "transition_levels": [{"charges": "+2/0", "above_valence_band_eV": 0.91, "below_conduction_band_eV": 2.71}, {"charges": "0/-1", "above_valence_band_eV": 3.47, "below_conduction_band_eV": 0.16}]}, "structure": {"cell": {"a": 8.111}, "sites": [["Ba", "8c", 0.25, 0.25, 0.25], ["Zn", "4a", 0, 0, 0], ["Mo", "4b", 0.5, 0.5, 0.5], ["O", "24e", 0.2626, 0, 0]], "relaxed_in": "r²SCAN", "starting_structure": "a calculated one from the Materials Cloud three-dimensional crystals database, as copied in the data set Massive Atomic Diversity"}, "ground_state": {"method": "r²SCAN", "program": "our DFT code", "energy_above_hull_meV_per_atom": 0, "magnetic_order": "none"}, "notes_on_the_results": {"notes": ["Charges from +2 to −2 were calculated, in a supercell of 60 atoms whose images lie 9.9 Å apart. There, at one mean-value k-point, away from Γ, VASP relaxed 19 defect structures with PBEsol, and then, with r²SCAN, the best at each charge that the defect held. A relaxation stops, often at its first step in the second functional, once it is predicted to gain under 4 meV more in the first or 8 meV in the second, and that gain is counted. One that runs out of steps may have up to 50 meV left. The size correction (after Kumagai and Oba) uses a static permittivity of 39.", "As the Fermi level rises through the gap, the defect's charge goes from +2 to 0, then −1. (+2/0) lies 0.91 eV above the valence-band top and 2.71 eV below the conduction-band bottom. It takes more than one electron at once (negative U), and there the charge +1 lies 0.31 eV higher. (0/−1) lies 3.47 eV above the valence-band top and 0.16 eV below the conduction-band bottom.", "Counting from the valence-band top, the study from r²SCAN's energies, in the same gap, has (+2/+1) at 0.64 eV; (+1/0) at 0.95 eV.", "At a charge of 0, it has 4 O at 2.05 Å, where Ba had 12 O at 2.87 Å (of which 8 O are now 3.16 to 3.87 Å away), and lies 1.2 Å off the site. At a charge of −1, with one unpaired electron and 65% of the atoms' spin on one Mo, it has 4 O at 2.06 Å, where Ba had 12 O at 2.87 Å (of which 8 O are now 3.14 to 3.85 Å away), and lies 1.2 Å off the site. At a charge of +2, it has 9 O at 2.00 to 3.06 Å, where Ba had 12 O at 2.87 Å (of which 3 O are now 3.10 to 3.90 Å away), and lies 1.0 Å off the site, and one O atom has moved 1.6 Å towards the defect's site, and two O have formed a bond of 1.49 Å.", "At a charge of −1, HSE06 leaves a force of 1.1 eV/Å, net of any in the perfect cell, on an atom, so that state might gain up to some tenths of an eV by relaxing.", "In the study in r²SCAN, the last electron at a charge of −1 is bound hardly more deeply, if at all, than one that traps itself in the perfect crystal, which gains 0.36 eV with its self-interaction avoided. So it may belong or pass to the host, and that charge may not be stable. In such a compound of Mo, HSE06's gap may be too wide as well as too narrow, and the levels' depths err with it."]}, "run_times": {"this_property": ["Our DFT code, r²SCAN single point (10 atoms, 4×4×4 k-mesh): 4 s on 4 vCPUs (Intel Xeon 6975P-C).", "Our DFT code, HSE06 single point with band energies (10 atoms, 4×4×4 k-mesh, bands at 2 k-points): 24 s on 16 vCPUs (AMD EPYC).", "Our DFT code, r²SCAN single point with band energies (10 atoms, 5×5×5 k-mesh, bands at 4 k-points): 4 s on 4 vCPUs (AMD EPYC).", "Our DFT code, r²SCAN DFPT Γ-point phonons, permittivity and Born charges with their ground state (10 atoms, 5×5×5 k-mesh, further k-points of its own for the field's response): 19 s on 16 vCPUs (AMD EPYC).", "pydefect, finite-size charge corrections, 37 runs: 2 to 4 s each on 4 vCPUs, summing to 88 s.", "Its runs, timed or not, include those on the perfect crystal, and the semilocal search for the defect's structures."]}}